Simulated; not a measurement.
{"material": "amorphous Ge₀.₆Hf₀.₄O₁.₂₂N₀.₅₂ on 4H-SiC", "family": "amorphous insulators on GaN and silicon carbide", "design": {"channel": "4H-SiC", "host": "Ge", "guest": "Hf", "share": 0.4, "nitrogen": 0.3}, "what": "one periodic stack of amorphous Ge₀.₆Hf₀.₄O₁.₂₂N₀.₅₂ and 4H-SiC(0001), with two interfaces", "formula": "Hf16C120Ge24H24N24O56Si120", "method": "Quenched from the melt with the learned potential PET-MAD, and partly relaxed in r²SCAN with the channel's inner planes held. The barriers use this stack's line-up, HSE06 edges for the channel, and dielectric-dependent PBE0 edges for the vibrating glass. The channel is two mirrored halves, whose backs are capped with hydrogen and face each other across a gap.", "check_against_measurements": {"summary": "Barriers for holes were compared with 18 photoemission values from three groups, mostly of simple oxides on GaN. A change of insulator within one group's values was 0.63 eV off, against 1.03 eV for predicting no change, but among the metal oxides alone it was hardly better than predicting no change. Barriers for electrons failed the same check (1.6 eV off, no better than no change), and oxynitrides, the interface's own dipole and the other properties are unchecked.", "properties": {"barrier for holes": {"bar": "missed, with an error in a change of 0.63 eV, where 0.5 was allowed and predicting no change gives 1.03", "least_change_taken_as_resolved": "0.65 eV"}}, "failed": {"barrier for electrons": "an error in a change of 1.63 eV, against a bar of 0.50 and 1.60 for predicting no change"}}, "known_limit": "Against 12 measured cases on GaN and SiC, ten of this method's conduction edges were within about 0.8 eV, as often high as low. MgO's was about 3 eV too low, and that of an oxide of Al and Ti 1.5 eV too high. So a change in the barrier for electrons between insulators was no better than predicting none.", "caveats": ["By our own rule, a cell is partly crystallised if its cations' strongest Bragg peak is over half a perfect crystal's. Glassy ones have 0.15 to 0.4 of it, and some lie between.", "The hybrid's gaps of these glasses can miss those of real films by about 2 eV either way. Silica's is 9.9 eV against a measured 8.9 (Afanas'ev and Stesmans, 2000), and MgO's barriers on GaN are 2.3 eV for holes and 0.1 for electrons, against a measured 1.2 and 2.8 (Supardan and colleagues, 2019)."], "quench_ps": 13.8, "partly_crystallised": false, "strongest_bragg_peak_of_the_cations": 0.25, "barriers_ev": {"electrons": 0.659, "holes": 0.937}, "r2scan_gap_at_one_k_point_ev": 0.046, "largest_force_left_ev_angstrom": 0.027, "structure_from_learned_potential": {"lattice_angstrom": [[9.228, 5.328, 0.0], [-9.228, 5.328, 0.0], [0.0, 0.0, 45.57]], "sites_fractional": [["Si", 0.9986, 0.5067, 0.6045], ["Si", 0.1636, 0.8386, 0.6007], ["Si", 0.0032, 0.0079, 0.5986], ["Si", 0.1698, 0.3344, 0.6035], ["Si", 0.3321, 0.672, 0.6019], ["Si", 0.3328, 0.1727, 0.5992], ["Si", 0.5037, 0.5059, 0.6015], ["Si", 0.6575, 0.8357, 0.6036], ["Si", 0.4988, 0.002, 0.5997], ["Si", 0.668, 0.3371, 0.6], ["Si", 0.8336, 0.6802, 0.6022], ["Si", 0.8335, 0.1653, 0.6035], ["C", 0.1635, 0.6688, 0.5883], ["C", 0.3324, 0.0032, 0.587], ["C", 0.1686, 0.1738, 0.5858], ["C", 0.3335, 0.5033, 0.5889], ["C", 0.4969, 0.8357, 0.5869], ["C", 0.502, 0.3386, 0.5865], ["C", 0.6658, 0.6737, 0.5879], ["C", 0.8294, 0.9995, 0.5882], ["C", 0.6686, 0.1682, 0.5873], ["C", 0.8344, 0.508, 0.5889], ["C", 0.0004, 0.8388, 0.5863], ["C", 0.0006, 0.3372, 0.5906], ["Si", 0.1656, 0.6663, 0.5466], ["Si", 0.333, 0.0001, 0.5458], ["Si", 0.1672, 0.1685, 0.5454], ["Si", 0.333, 0.5002, 0.5469], ["Si", 0.4997, 0.8334, 0.546], ["Si", 0.5005, 0.3346, 0.5457], ["Si", 0.6666, 0.6683, 0.5466], ["Si", 0.8316, 0.9994, 0.5466], ["Si", 0.6675, 0.1666, 0.5461], ["Si", 0.834, 0.5018, 0.5468], ["Si", 0.9999, 0.8337, 0.5456], ["Si", 0.0002, 0.3342, 0.5476], ["C", 0.1667, 0.5, 0.5324], ["C", 0.3333, 0.8333, 0.5324], ["C", 0.1667, 1.0, 0.5324], ["C", 0.3333, 0.3333, 0.5324], ["C", 0.5, 0.6667, 0.5324], ["C", 0.5, 0.1667, 0.5324], ["C", 0.6667, 0.5, 0.5324], ["C", 0.8333, 0.8333, 0.5324], ["C", 0.6667, 1.0, 0.5324], ["C", 0.8333, 0.3333, 0.5324], ["C", 0.0, 0.6667, 0.5324], ["C", 0.0, 0.1667, 0.5324], ["Si", 0.1667, 0.5, 0.4909], ["Si", 0.3333, 0.8333, 0.4909], ["Si", 0.1667, 1.0, 0.4909], ["Si", 0.3333, 0.3333, 0.4909], ["Si", 0.5, 0.6667, 0.4909], ["Si", 0.5, 0.1667, 0.4909], ["Si", 0.6667, 0.5, 0.4909], ["Si", 0.8333, 0.8333, 0.4909], ["Si", 0.6667, 1.0, 0.4909], ["Si", 0.8333, 0.3333, 0.4909], ["Si", 0.0, 0.6667, 0.4909], ["Si", 0.0, 0.1667, 0.4909], ["C", 0.1667, 0.6667, 0.477], ["C", 0.3333, 0.0, 0.477], ["C", 0.1667, 0.1667, 0.477], ["C", 0.3333, 0.5, 0.477], ["C", 0.5, 0.8333, 0.477], ["C", 0.5, 0.3333, 0.477], ["C", 0.6667, 0.6667, 0.477], ["C", 0.8333, 0.0, 0.477], ["C", 0.6667, 0.1667, 0.477], ["C", 0.8333, 0.5, 0.477], ["C", 0.0, 0.8333, 0.477], ["C", 0.0, 0.3333, 0.477], ["Si", 0.1667, 0.6667, 0.4356], ["Si", 0.3333, 0.0, 0.4356], ["Si", 0.1667, 0.1667, 0.4356], ["Si", 0.3333, 0.5, 0.4356], ["Si", 0.5, 0.8333, 0.4356], ["Si", 0.5, 0.3333, 0.4356], ["Si", 0.6667, 0.6667, 0.4356], ["Si", 0.8333, 0.0, 0.4356], ["Si", 0.6667, 0.1667, 0.4356], ["Si", 0.8333, 0.5, 0.4356], ["Si", 0.0, 0.8333, 0.4356], ["Si", 0.0, 0.3333, 0.4356], ["C", 1.0, 0.5, 0.4219], ["C", 0.1667, 0.8333, 0.4219], ["C", 0.0, 0.0, 0.4219], ["C", 0.1667, 0.3333, 0.4219], ["C", 0.3333, 0.6667, 0.4219], ["C", 0.3333, 0.1667, 0.4219], ["C", 0.5, 0.5, 0.4219], ["C", 0.6667, 0.8333, 0.4219], ["C", 0.5, 1.0, 0.4219], ["C", 0.6667, 0.3333, 0.4219], ["C", 0.8333, 0.6667, 0.4219], ["C", 0.8333, 0.1667, 0.4219], ["Si", 1.0, 0.5, 0.3804], ["Si", 0.1667, 0.8333, 0.3804], ["Si", 0.0, 0.0, 0.3804], ["Si", 0.1667, 0.3333, 0.3804], ["Si", 0.3333, 0.6667, 0.3804], ["Si", 0.3333, 0.1667, 0.3804], ["Si", 0.5, 0.5, 0.3804], ["Si", 0.6667, 0.8333, 0.3804], ["Si", 0.5, 1.0, 0.3804], ["Si", 0.6667, 0.3333, 0.3804], ["Si", 0.8333, 0.6667, 0.3804], ["Si", 0.8333, 0.1667, 0.3804], ["C", 0.1667, 0.6667, 0.3665], ["C", 0.3333, 0.0, 0.3665], ["C", 0.1667, 0.1667, 0.3665], ["C", 0.3333, 0.5, 0.3665], ["C", 0.5, 0.8333, 0.3665], ["C", 0.5, 0.3333, 0.3665], ["C", 0.6667, 0.6667, 0.3665], ["C", 0.8333, 0.0, 0.3665], ["C", 0.6667, 0.1667, 0.3665], ["C", 0.8333, 0.5, 0.3665], ["C", 0.0, 0.8333, 0.3665], ["C", 0.0, 0.3333, 0.3665], ["H", 0.1667, 0.6667, 0.343], ["H", 0.3333, 0.0, 0.343], ["H", 0.1667, 0.1667, 0.343], ["H", 0.3333, 0.5, 0.343], ["H", 0.5, 0.8333, 0.343], ["H", 0.5, 0.3333, 0.343], ["H", 0.6667, 0.6667, 0.343], ["H", 0.8333, 0.0, 0.343], ["H", 0.6667, 0.1667, 0.343], ["H", 0.8333, 0.5, 0.343], ["H", 0.0, 0.8333, 0.343], ["H", 0.0, 0.3333, 0.343], ["Si", 0.9995, 0.503, 0.9994], ["Si", 0.1687, 0.8354, 0.0004], ["Si", 0.9989, 0.9993, 0.0006], ["Si", 0.1621, 0.3378, 0.9954], ["Si", 0.3315, 0.6684, 0.0004], ["Si", 0.332, 0.1621, 0.9994], ["Si", 0.4967, 0.4959, 0.9987], ["Si", 0.6726, 0.8313, 0.9981], ["Si", 0.5023, 0.9963, 0.9994], ["Si", 0.6674, 0.3325, 0.0015], ["Si", 0.8296, 0.662, 0.0016], ["Si", 0.8326, 0.1701, 0.9989], ["C", 0.1651, 0.6685, 0.0144], ["C", 0.335, 0.9991, 0.0142], ["C", 0.1667, 0.1693, 0.0118], ["C", 0.3309, 0.4985, 0.0126], ["C", 0.5043, 0.8315, 0.0135], ["C", 0.4973, 0.3304, 0.0136], ["C", 0.6641, 0.6635, 0.0137], ["C", 0.8335, 0.0013, 0.0129], ["C", 0.666, 0.1651, 0.0144], ["C", 0.8328, 0.4991, 0.0149], ["C", 0.9988, 0.8321, 0.0142], ["C", 0.9991, 0.3353, 0.0132], ["Si", 0.1663, 0.6669, 0.0552], ["Si", 0.3339, 0.9999, 0.0552], ["Si", 0.1669, 0.1681, 0.0542], ["Si", 0.3324, 0.4991, 0.0542], ["Si", 0.5012, 0.833, 0.0547], ["Si", 0.499, 0.3325, 0.055], ["Si", 0.6654, 0.6661, 0.055], ["Si", 0.833, 0.0003, 0.0547], ["Si", 0.6667, 0.1663, 0.0552], ["Si", 0.8336, 0.4997, 0.0556], ["Si", 1.0, 0.8331, 0.0554], ["Si", 0.0004, 0.3339, 0.0544], ["C", 0.1667, 0.5, 0.0689], ["C", 0.3333, 0.8333, 0.0689], ["C", 0.1667, 1.0, 0.0689], ["C", 0.3333, 0.3333, 0.0689], ["C", 0.5, 0.6667, 0.0689], ["C", 0.5, 0.1667, 0.0689], ["C", 0.6667, 0.5, 0.0689], ["C", 0.8333, 0.8333, 0.0689], ["C", 0.6667, 1.0, 0.0689], ["C", 0.8333, 0.3333, 0.0689], ["C", 0.0, 0.6667, 0.0689], ["C", 0.0, 0.1667, 0.0689], ["Si", 0.1667, 0.5, 0.1105], ["Si", 0.3333, 0.8333, 0.1105], ["Si", 0.1667, 1.0, 0.1105], ["Si", 0.3333, 0.3333, 0.1105], ["Si", 0.5, 0.6667, 0.1105], ["Si", 0.5, 0.1667, 0.1105], ["Si", 0.6667, 0.5, 0.1105], ["Si", 0.8333, 0.8333, 0.1105], ["Si", 0.6667, 1.0, 0.1105], ["Si", 0.8333, 0.3333, 0.1105], ["Si", 0.0, 0.6667, 0.1105], ["Si", 0.0, 0.1667, 0.1105], ["C", 0.1667, 0.6667, 0.1243], ["C", 0.3333, 0.0, 0.1243], ["C", 0.1667, 0.1667, 0.1243], ["C", 0.3333, 0.5, 0.1243], ["C", 0.5, 0.8333, 0.1243], ["C", 0.5, 0.3333, 0.1243], ["C", 0.6667, 0.6667, 0.1243], ["C", 0.8333, 0.0, 0.1243], ["C", 0.6667, 0.1667, 0.1243], ["C", 0.8333, 0.5, 0.1243], ["C", 0.0, 0.8333, 0.1243], ["C", 0.0, 0.3333, 0.1243], ["Si", 0.1667, 0.6667, 0.1658], ["Si", 0.3333, 0.0, 0.1658], ["Si", 0.1667, 0.1667, 0.1658], ["Si", 0.3333, 0.5, 0.1658], ["Si", 0.5, 0.8333, 0.1658], ["Si", 0.5, 0.3333, 0.1658], ["Si", 0.6667, 0.6667, 0.1658], ["Si", 0.8333, 0.0, 0.1658], ["Si", 0.6667, 0.1667, 0.1658], ["Si", 0.8333, 0.5, 0.1658], ["Si", 0.0, 0.8333, 0.1658], ["Si", 0.0, 0.3333, 0.1658], ["C", 1.0, 0.5, 0.1795], ["C", 0.1667, 0.8333, 0.1795], ["C", 0.0, 0.0, 0.1795], ["C", 0.1667, 0.3333, 0.1795], ["C", 0.3333, 0.6667, 0.1795], ["C", 0.3333, 0.1667, 0.1795], ["C", 0.5, 0.5, 0.1795], ["C", 0.6667, 0.8333, 0.1795], ["C", 0.5, 1.0, 0.1795], ["C", 0.6667, 0.3333, 0.1795], ["C", 0.8333, 0.6667, 0.1795], ["C", 0.8333, 0.1667, 0.1795], ["Si", 1.0, 0.5, 0.221], ["Si", 0.1667, 0.8333, 0.221], ["Si", 0.0, 0.0, 0.221], ["Si", 0.1667, 0.3333, 0.221], ["Si", 0.3333, 0.6667, 0.221], ["Si", 0.3333, 0.1667, 0.221], ["Si", 0.5, 0.5, 0.221], ["Si", 0.6667, 0.8333, 0.221], ["Si", 0.5, 1.0, 0.221], ["Si", 0.6667, 0.3333, 0.221], ["Si", 0.8333, 0.6667, 0.221], ["Si", 0.8333, 0.1667, 0.221], ["C", 0.1667, 0.6667, 0.2349], ["C", 0.3333, 0.0, 0.2349], ["C", 0.1667, 0.1667, 0.2349], ["C", 0.3333, 0.5, 0.2349], ["C", 0.5, 0.8333, 0.2349], ["C", 0.5, 0.3333, 0.2349], ["C", 0.6667, 0.6667, 0.2349], ["C", 0.8333, 0.0, 0.2349], ["C", 0.6667, 0.1667, 0.2349], ["C", 0.8333, 0.5, 0.2349], ["C", 0.0, 0.8333, 0.2349], ["C", 0.0, 0.3333, 0.2349], ["H", 0.1667, 0.6667, 0.2583], ["H", 0.3333, 0.0, 0.2583], ["H", 0.1667, 0.1667, 0.2583], ["H", 0.3333, 0.5, 0.2583], ["H", 0.5, 0.8333, 0.2583], ["H", 0.5, 0.3333, 0.2583], ["H", 0.6667, 0.6667, 0.2583], ["H", 0.8333, 0.0, 0.2583], ["H", 0.6667, 0.1667, 0.2583], ["H", 0.8333, 0.5, 0.2583], ["H", 0.0, 0.8333, 0.2583], ["H", 0.0, 0.3333, 0.2583], ["O", 0.8369, 0.1515, 0.6388], ["O", 0.485, 0.7009, 0.6922], ["O", 0.0997, 0.1247, 0.8583], ["Ge", 0.8155, 0.4217, 0.6628], ["N", 0.0678, 0.5726, 0.7888], ["N", 0.1642, 0.083, 0.9122], ["Hf", 0.9651, 0.8858, 0.6644], ["Ge", 0.138, 0.9762, 0.9444], ["N", 0.5535, 0.4234, 0.7655], ["Ge", 0.4791, 0.8297, 0.6643], ["Hf", 0.2695, 0.9791, 0.7119], ["N", 0.1443, 0.3483, 0.9581], ["Ge", 0.5559, 0.0293, 0.8877], ["Ge", 0.1743, 0.6985, 0.6564], ["N", 0.325, 0.682, 0.9638], ["O", 0.3973, 0.5934, 0.9189], ["O", 0.3691, 0.3716, 0.6865], ["Ge", 0.8094, 0.8152, 0.9328], ["Hf", 0.0506, 0.1552, 0.7343], ["Hf", 0.0872, 0.8148, 0.7728], ["N", 0.343, 0.1776, 0.6363], ["O", 0.7228, 0.2889, 0.7357], ["O", 0.1257, 0.5303, 0.9108], ["Ge", 0.2353, 0.5231, 0.9416], ["O", 0.8322, 0.9394, 0.6828], ["Ge", 0.5643, 0.1949, 0.8307], ["O", 0.8558, 0.9665, 0.9092], ["N", 0.6397, 0.0011, 0.6948], ["O", 0.6258, 0.8356, 0.6391], ["O", 0.4928, 0.4797, 0.9633], ["O", 0.2474, 0.8142, 0.7444], ["Hf", 0.5088, 0.8204, 0.9405], ["O", 0.6486, 0.7112, 0.7654], ["Ge", 0.7248, 0.5943, 0.7717], ["O", 0.5407, 0.8685, 0.898], ["O", 0.8413, 0.7186, 0.6371], ["O", 0.9064, 0.8298, 0.8561], ["O", 0.0004, 0.2089, 0.6959], ["O", 0.355, 0.365, 0.8844], ["O", 0.0048, 0.2849, 0.7573], ["O", 0.9758, 0.7948, 0.9258], ["O", 0.4964, 0.008, 0.6364], ["O", 0.0181, 0.7746, 0.6938], ["O", 0.6652, 0.3302, 0.9659], ["O", 0.0602, 0.94, 0.8027], ["Hf", 0.2931, 0.6722, 0.7242], ["Hf", 0.9527, 0.4336, 0.7535], ["Ge", 0.5926, 0.2723, 0.764], ["N", 0.5433, 0.8851, 0.7587], ["O", 0.0396, 0.4907, 0.847], ["N", 0.3065, 0.4242, 0.8029], ["Hf", 0.2268, 0.5602, 0.8138], ["O", 0.2915, 0.8926, 0.7974], ["Ge", 0.8312, 0.1179, 0.6772], ["O", 0.791, 0.2707, 0.6845], ["N", 0.5071, 0.9903, 0.9625], ["O", 0.5998, 0.602, 0.8475], ["O", 0.3574, 0.5538, 0.7467], ["O", 0.1664, 0.8476, 0.9642], ["O", 0.0883, 0.5393, 0.7197], ["N", 0.8205, 0.6456, 0.8073], ["Ge", 0.3673, 0.4133, 0.7661], ["Ge", 0.0689, 0.9653, 0.84], ["O", 0.1808, 0.3206, 0.6393], ["O", 0.3266, 0.1368, 0.9629], ["Hf", 0.9076, 0.3278, 0.931], ["O", 0.7273, 0.3384, 0.8425], ["N", 0.7389, 0.5047, 0.6855], ["O", 0.8156, 0.6497, 0.9657], ["O", 0.2722, 0.5107, 0.8557], ["Ge", 0.497, 0.1715, 0.6513], ["O", 0.1595, 0.0721, 0.6856], ["Hf", 0.5087, 0.4881, 0.92], ["O", 0.1489, 0.8354, 0.637], ["Hf", 0.8858, 0.4957, 0.8193], ["N", 0.9977, 0.5277, 0.6436], ["N", 0.8876, 0.6395, 0.7492], ["O", 0.4367, 0.2549, 0.8415], ["Hf", 0.5549, 0.546, 0.6788], ["N", 0.9948, 0.5117, 0.962], ["O", 0.027, 0.0296, 0.6334], ["Ge", 0.5839, 0.8019, 0.7892], ["N", 0.5085, 0.0266, 0.8497], ["O", 0.7217, 0.8671, 0.816], ["O", 0.2571, 0.2539, 0.7477], ["O", 0.2266, 0.9703, 0.854], ["N", 0.6645, 0.3245, 0.637], ["Hf", 0.5307, 0.1682, 0.9406], ["N", 0.6848, 0.8263, 0.9602], ["Ge", 0.3153, 0.8624, 0.8406], ["Hf", 0.4097, 0.4336, 0.8427], ["O", 0.9998, 0.9884, 0.9645], ["O", 0.3998, 0.0281, 0.9053], ["O", 0.8317, 0.1835, 0.9636], ["O", 0.8607, 0.9846, 0.7437], ["O", 0.5205, 0.5191, 0.6369], ["Ge", 0.8518, 0.6443, 0.711], ["N", 0.3276, 0.6935, 0.639], ["O", 0.7842, 0.3904, 0.7836], ["O", 0.7117, 0.6949, 0.7098], ["O", 0.1198, 0.9634, 0.7427], ["N", 0.9973, 0.2632, 0.8947], ["Ge", 0.1109, 0.4363, 0.8773], ["N", 0.4554, 0.0914, 0.7407], ["O", 0.6853, 0.1711, 0.9109], ["N", 0.3033, 0.811, 0.6867], ["O", 0.5071, 0.299, 0.911], ["N", 0.5496, 0.143, 0.7934], ["N", 0.4625, 0.1471, 0.6887], ["Ge", 0.0211, 0.1079, 0.8961], ["Hf", 0.684, 0.8619, 0.724], ["Ge", 0.4432, 0.9746, 0.7718], ["O", 0.4247, 0.726, 0.8097], ["Ge", 0.7597, 0.7384, 0.8321], ["O", 0.8461, 0.4733, 0.915], ["Hf", 0.336, 0.1613, 0.8839], ["Ge", 0.9256, 0.6103, 0.941], ["O", 0.693, 0.6597, 0.9123], ["Ge", 0.6067, 0.1483, 0.7094], ["Ge", 0.2507, 0.2335, 0.6625]]}, "structure_after_r2scan": {"lattice_angstrom": [[9.228, 5.328, 0.0], [-9.228, 5.328, 0.0], [0.0, 0.0, 45.57]], "sites_fractional": [["Si", 0.9994, 0.5046, 0.6045], ["Si", 0.1643, 0.837, 0.6008], ["Si", 0.0036, 0.0061, 0.5991], ["Si", 0.1701, 0.3324, 0.6036], ["Si", 0.3332, 0.6706, 0.6019], ["Si", 0.3331, 0.1706, 0.5994], ["Si", 0.5043, 0.5043, 0.6017], ["Si", 0.6585, 0.8344, 0.6034], ["Si", 0.4995, 0.0006, 0.5999], ["Si", 0.6686, 0.3355, 0.6001], ["Si", 0.8337, 0.6776, 0.6022], ["Si", 0.8341, 0.1634, 0.6032], ["C", 0.1639, 0.6674, 0.5883], ["C", 0.3325, 0.0014, 0.5871], ["C", 0.1683, 0.1715, 0.586], ["C", 0.3337, 0.5015, 0.589], ["C", 0.4976, 0.8346, 0.5868], ["C", 0.5019, 0.3367, 0.5867], ["C", 0.6659, 0.6716, 0.5879], ["C", 0.8302, 0.9978, 0.5881], ["C", 0.6689, 0.1665, 0.5873], ["C", 0.8346, 0.5061, 0.5889], ["C", 0.0005, 0.837, 0.5865], ["C", 0.0009, 0.3354, 0.5906], ["Si", 0.1658, 0.6663, 0.5467], ["Si", 0.3331, 1.0, 0.5459], ["Si", 0.1675, 0.1683, 0.5456], ["Si", 0.3334, 0.5001, 0.547], ["Si", 0.5001, 0.8335, 0.546], ["Si", 0.5007, 0.3345, 0.5459], ["Si", 0.6669, 0.6682, 0.5466], ["Si", 0.832, 0.9991, 0.5466], ["Si", 0.6676, 0.1665, 0.5462], ["Si", 0.8342, 0.5017, 0.5469], ["Si", 0.0001, 0.8338, 0.5458], ["Si", 0.0005, 0.3341, 0.5476], ["C", 0.1667, 0.5, 0.5324], ["C", 0.3333, 0.8333, 0.5324], ["C", 0.1667, 1.0, 0.5324], ["C", 0.3333, 0.3333, 0.5324], ["C", 0.5, 0.6667, 0.5324], ["C", 0.5, 0.1667, 0.5324], ["C", 0.6667, 0.5, 0.5324], ["C", 0.8333, 0.8333, 0.5324], ["C", 0.6667, 1.0, 0.5324], ["C", 0.8333, 0.3333, 0.5324], ["C", 0.0, 0.6667, 0.5324], ["C", 0.0, 0.1667, 0.5324], ["Si", 0.1667, 0.5, 0.4909], ["Si", 0.3333, 0.8333, 0.4909], ["Si", 0.1667, 1.0, 0.4909], ["Si", 0.3333, 0.3333, 0.4909], ["Si", 0.5, 0.6667, 0.4909], ["Si", 0.5, 0.1667, 0.4909], ["Si", 0.6667, 0.5, 0.4909], ["Si", 0.8333, 0.8333, 0.4909], ["Si", 0.6667, 1.0, 0.4909], ["Si", 0.8333, 0.3333, 0.4909], ["Si", 0.0, 0.6667, 0.4909], ["Si", 0.0, 0.1667, 0.4909], ["C", 0.1667, 0.6667, 0.477], ["C", 0.3333, 0.0, 0.477], ["C", 0.1667, 0.1667, 0.477], ["C", 0.3333, 0.5, 0.477], ["C", 0.5, 0.8333, 0.477], ["C", 0.5, 0.3333, 0.477], ["C", 0.6667, 0.6667, 0.477], ["C", 0.8333, 0.0, 0.477], ["C", 0.6667, 0.1667, 0.477], ["C", 0.8333, 0.5, 0.477], ["C", 0.0, 0.8333, 0.477], ["C", 0.0, 0.3333, 0.477], ["Si", 0.1667, 0.6667, 0.4356], ["Si", 0.3333, 0.0, 0.4356], ["Si", 0.1667, 0.1667, 0.4356], ["Si", 0.3333, 0.5, 0.4356], ["Si", 0.5, 0.8333, 0.4356], ["Si", 0.5, 0.3333, 0.4356], ["Si", 0.6667, 0.6667, 0.4356], ["Si", 0.8333, 0.0, 0.4356], ["Si", 0.6667, 0.1667, 0.4356], ["Si", 0.8333, 0.5, 0.4356], ["Si", 0.0, 0.8333, 0.4356], ["Si", 0.0, 0.3333, 0.4356], ["C", 1.0, 0.5, 0.4219], ["C", 0.1667, 0.8333, 0.4219], ["C", 0.0, 0.0, 0.4219], ["C", 0.1667, 0.3333, 0.4219], ["C", 0.3333, 0.6667, 0.4219], ["C", 0.3333, 0.1667, 0.4219], ["C", 0.5, 0.5, 0.4219], ["C", 0.6667, 0.8333, 0.4219], ["C", 0.5, 1.0, 0.4219], ["C", 0.6667, 0.3333, 0.4219], ["C", 0.8333, 0.6667, 0.4219], ["C", 0.8333, 0.1667, 0.4219], ["Si", 1.0, 0.5, 0.3804], ["Si", 0.1667, 0.8333, 0.3804], ["Si", 0.0, 0.0, 0.3804], ["Si", 0.1667, 0.3333, 0.3804], ["Si", 0.3333, 0.6667, 0.3804], ["Si", 0.3333, 0.1667, 0.3804], ["Si", 0.5, 0.5, 0.3804], ["Si", 0.6667, 0.8333, 0.3804], ["Si", 0.5, 1.0, 0.3804], ["Si", 0.6667, 0.3333, 0.3804], ["Si", 0.8333, 0.6667, 0.3804], ["Si", 0.8333, 0.1667, 0.3804], ["C", 0.1667, 0.6667, 0.3665], ["C", 0.3333, 0.0, 0.3665], ["C", 0.1667, 0.1667, 0.3665], ["C", 0.3333, 0.5, 0.3665], ["C", 0.5, 0.8333, 0.3665], ["C", 0.5, 0.3333, 0.3665], ["C", 0.6667, 0.6667, 0.3665], ["C", 0.8333, 0.0, 0.3665], ["C", 0.6667, 0.1667, 0.3665], ["C", 0.8333, 0.5, 0.3665], ["C", 0.0, 0.8333, 0.3665], ["C", 0.0, 0.3333, 0.3665], ["H", 0.1667, 0.6667, 0.343], ["H", 0.3333, 0.0, 0.343], ["H", 0.1667, 0.1667, 0.343], ["H", 0.3333, 0.5, 0.343], ["H", 0.5, 0.8333, 0.343], ["H", 0.5, 0.3333, 0.343], ["H", 0.6667, 0.6667, 0.343], ["H", 0.8333, 0.0, 0.343], ["H", 0.6667, 0.1667, 0.343], ["H", 0.8333, 0.5, 0.343], ["H", 0.0, 0.8333, 0.343], ["H", 0.0, 0.3333, 0.343], ["Si", 0.0001, 0.5001, 0.9994], ["Si", 0.168, 0.8343, 0.0006], ["Si", 0.9987, 0.9968, 0.0004], ["Si", 0.1648, 0.3352, 0.9967], ["Si", 0.3309, 0.6661, 0.0008], ["Si", 0.3349, 0.162, 0.9995], ["Si", 0.4972, 0.4936, 0.9986], ["Si", 0.672, 0.8289, 0.9984], ["Si", 0.5025, 0.994, 0.9998], ["Si", 0.6677, 0.3303, 0.0013], ["Si", 0.8299, 0.6605, 0.0018], ["Si", 0.8325, 0.1669, 0.9987], ["C", 0.1641, 0.6665, 0.0143], ["C", 0.3346, 0.9971, 0.0143], ["C", 0.167, 0.1662, 0.0119], ["C", 0.3316, 0.4969, 0.013], ["C", 0.5033, 0.8288, 0.0136], ["C", 0.4987, 0.3297, 0.0138], ["C", 0.6638, 0.661, 0.0137], ["C", 0.8336, 0.9994, 0.0128], ["C", 0.6666, 0.1635, 0.0144], ["C", 0.8328, 0.497, 0.0147], ["C", 0.9984, 0.8302, 0.0142], ["C", 0.9978, 0.3326, 0.0134], ["Si", 0.166, 0.6668, 0.0554], ["Si", 0.3341, 0.9997, 0.0553], ["Si", 0.1671, 0.1677, 0.0544], ["Si", 0.333, 0.4991, 0.0546], ["Si", 0.5012, 0.8327, 0.055], ["Si", 0.4996, 0.3326, 0.055], ["Si", 0.6656, 0.6658, 0.055], ["Si", 0.833, 0.0, 0.0547], ["Si", 0.6667, 0.1659, 0.0552], ["Si", 0.834, 0.4994, 0.0556], ["Si", 0.9998, 0.8328, 0.0554], ["Si", 0.0004, 0.3335, 0.0548], ["C", 0.1667, 0.5, 0.0689], ["C", 0.3333, 0.8333, 0.0689], ["C", 0.1667, 1.0, 0.0689], ["C", 0.3333, 0.3333, 0.0689], ["C", 0.5, 0.6667, 0.0689], ["C", 0.5, 0.1667, 0.0689], ["C", 0.6667, 0.5, 0.0689], ["C", 0.8333, 0.8333, 0.0689], ["C", 0.6667, 1.0, 0.0689], ["C", 0.8333, 0.3333, 0.0689], ["C", 0.0, 0.6667, 0.0689], ["C", 0.0, 0.1667, 0.0689], ["Si", 0.1667, 0.5, 0.1105], ["Si", 0.3333, 0.8333, 0.1105], ["Si", 0.1667, 1.0, 0.1105], ["Si", 0.3333, 0.3333, 0.1105], ["Si", 0.5, 0.6667, 0.1105], ["Si", 0.5, 0.1667, 0.1105], ["Si", 0.6667, 0.5, 0.1105], ["Si", 0.8333, 0.8333, 0.1105], ["Si", 0.6667, 1.0, 0.1105], ["Si", 0.8333, 0.3333, 0.1105], ["Si", 0.0, 0.6667, 0.1105], ["Si", 0.0, 0.1667, 0.1105], ["C", 0.1667, 0.6667, 0.1243], ["C", 0.3333, 0.0, 0.1243], ["C", 0.1667, 0.1667, 0.1243], ["C", 0.3333, 0.5, 0.1243], ["C", 0.5, 0.8333, 0.1243], ["C", 0.5, 0.3333, 0.1243], ["C", 0.6667, 0.6667, 0.1243], ["C", 0.8333, 0.0, 0.1243], ["C", 0.6667, 0.1667, 0.1243], ["C", 0.8333, 0.5, 0.1243], ["C", 0.0, 0.8333, 0.1243], ["C", 0.0, 0.3333, 0.1243], ["Si", 0.1667, 0.6667, 0.1658], ["Si", 0.3333, 0.0, 0.1658], ["Si", 0.1667, 0.1667, 0.1658], ["Si", 0.3333, 0.5, 0.1658], ["Si", 0.5, 0.8333, 0.1658], ["Si", 0.5, 0.3333, 0.1658], ["Si", 0.6667, 0.6667, 0.1658], ["Si", 0.8333, 0.0, 0.1658], ["Si", 0.6667, 0.1667, 0.1658], ["Si", 0.8333, 0.5, 0.1658], ["Si", 0.0, 0.8333, 0.1658], ["Si", 0.0, 0.3333, 0.1658], ["C", 1.0, 0.5, 0.1795], ["C", 0.1667, 0.8333, 0.1795], ["C", 0.0, 0.0, 0.1795], ["C", 0.1667, 0.3333, 0.1795], ["C", 0.3333, 0.6667, 0.1795], ["C", 0.3333, 0.1667, 0.1795], ["C", 0.5, 0.5, 0.1795], ["C", 0.6667, 0.8333, 0.1795], ["C", 0.5, 1.0, 0.1795], ["C", 0.6667, 0.3333, 0.1795], ["C", 0.8333, 0.6667, 0.1795], ["C", 0.8333, 0.1667, 0.1795], ["Si", 1.0, 0.5, 0.221], ["Si", 0.1667, 0.8333, 0.221], ["Si", 0.0, 0.0, 0.221], ["Si", 0.1667, 0.3333, 0.221], ["Si", 0.3333, 0.6667, 0.221], ["Si", 0.3333, 0.1667, 0.221], ["Si", 0.5, 0.5, 0.221], ["Si", 0.6667, 0.8333, 0.221], ["Si", 0.5, 1.0, 0.221], ["Si", 0.6667, 0.3333, 0.221], ["Si", 0.8333, 0.6667, 0.221], ["Si", 0.8333, 0.1667, 0.221], ["C", 0.1667, 0.6667, 0.2349], ["C", 0.3333, 0.0, 0.2349], ["C", 0.1667, 0.1667, 0.2349], ["C", 0.3333, 0.5, 0.2349], ["C", 0.5, 0.8333, 0.2349], ["C", 0.5, 0.3333, 0.2349], ["C", 0.6667, 0.6667, 0.2349], ["C", 0.8333, 0.0, 0.2349], ["C", 0.6667, 0.1667, 0.2349], ["C", 0.8333, 0.5, 0.2349], ["C", 0.0, 0.8333, 0.2349], ["C", 0.0, 0.3333, 0.2349], ["H", 0.1667, 0.6667, 0.2583], ["H", 0.3333, 0.0, 0.2583], ["H", 0.1667, 0.1667, 0.2583], ["H", 0.3333, 0.5, 0.2583], ["H", 0.5, 0.8333, 0.2583], ["H", 0.5, 0.3333, 0.2583], ["H", 0.6667, 0.6667, 0.2583], ["H", 0.8333, 0.0, 0.2583], ["H", 0.6667, 0.1667, 0.2583], ["H", 0.8333, 0.5, 0.2583], ["H", 0.0, 0.8333, 0.2583], ["H", 0.0, 0.3333, 0.2583], ["O", 0.837, 0.1477, 0.6385], ["O", 0.4858, 0.6927, 0.6921], ["O", 0.09, 0.101, 0.8578], ["Ge", 0.8175, 0.4152, 0.6628], ["N", 0.0686, 0.5651, 0.7887], ["N", 0.1615, 0.0739, 0.9125], ["Hf", 0.967, 0.877, 0.6644], ["Ge", 0.1213, 0.9557, 0.9429], ["N", 0.5539, 0.4115, 0.7646], ["Ge", 0.4815, 0.8238, 0.6643], ["Hf", 0.2719, 0.97, 0.7118], ["N", 0.1442, 0.3445, 0.9592], ["Ge", 0.5535, 0.0192, 0.8879], ["Ge", 0.175, 0.6936, 0.6563], ["N", 0.3198, 0.6771, 0.964], ["O", 0.3848, 0.5816, 0.9195], ["O", 0.3687, 0.3655, 0.6865], ["Ge", 0.7988, 0.8024, 0.9328], ["Hf", 0.0537, 0.1481, 0.7335], ["Hf", 0.0943, 0.7977, 0.7726], ["N", 0.3425, 0.1734, 0.6366], ["O", 0.7251, 0.2799, 0.7357], ["O", 0.1122, 0.5137, 0.9101], ["Ge", 0.2223, 0.5188, 0.9415], ["O", 0.8333, 0.9313, 0.6824], ["Ge", 0.563, 0.1816, 0.8306], ["O", 0.8504, 0.9528, 0.909], ["N", 0.6419, 0.9929, 0.6946], ["O", 0.6269, 0.8314, 0.6389], ["O", 0.4884, 0.4742, 0.9631], ["O", 0.2605, 0.8041, 0.745], ["Hf", 0.5041, 0.8135, 0.9406], ["O", 0.6532, 0.7019, 0.7657], ["Ge", 0.7244, 0.5817, 0.7721], ["O", 0.5376, 0.8578, 0.8985], ["O", 0.8409, 0.7114, 0.6373], ["O", 0.9018, 0.8044, 0.8577], ["O", 0.0036, 0.2018, 0.6949], ["O", 0.341, 0.3446, 0.8844], ["O", 0.0055, 0.2751, 0.7565], ["O", 0.9689, 0.7821, 0.9254], ["O", 0.4967, 0.0056, 0.6365], ["O", 0.0198, 0.767, 0.6942], ["O", 0.6667, 0.3243, 0.9657], ["O", 0.0552, 0.9087, 0.8037], ["Hf", 0.2936, 0.6581, 0.7231], ["Hf", 0.9512, 0.4226, 0.7532], ["Ge", 0.5898, 0.2588, 0.7634], ["N", 0.5559, 0.8808, 0.7596], ["O", 0.0364, 0.4702, 0.846], ["N", 0.3087, 0.4139, 0.8027], ["Hf", 0.2271, 0.5498, 0.8136], ["O", 0.2969, 0.8809, 0.7981], ["Ge", 0.8327, 0.1098, 0.6766], ["O", 0.7935, 0.2631, 0.6843], ["N", 0.5073, 0.9849, 0.9625], ["O", 0.5924, 0.5855, 0.8507], ["O", 0.358, 0.5424, 0.7463], ["O", 0.1665, 0.8448, 0.9641], ["O", 0.0887, 0.5298, 0.7196], ["N", 0.8033, 0.6182, 0.8089], ["Ge", 0.3691, 0.4021, 0.7658], ["Ge", 0.0622, 0.9386, 0.8408], ["O", 0.1804, 0.3171, 0.6395], ["O", 0.3375, 0.1415, 0.9636], ["Hf", 0.8925, 0.3111, 0.9287], ["O", 0.7259, 0.3218, 0.8434], ["N", 0.7409, 0.4967, 0.686], ["O", 0.8143, 0.6434, 0.9658], ["O", 0.2714, 0.4985, 0.8558], ["Ge", 0.497, 0.168, 0.6515], ["O", 0.161, 0.0645, 0.686], ["Hf", 0.4951, 0.4749, 0.9193], ["O", 0.1486, 0.8314, 0.6374], ["Hf", 0.8813, 0.4789, 0.8193], ["N", 0.9992, 0.5239, 0.6437], ["N", 0.888, 0.6268, 0.7498], ["O", 0.4342, 0.2409, 0.8419], ["Hf", 0.5557, 0.5377, 0.679], ["N", 0.9949, 0.5036, 0.9615], ["O", 0.0269, 0.0241, 0.6341], ["Ge", 0.5897, 0.7923, 0.7898], ["N", 0.5059, 0.0139, 0.8501], ["O", 0.7222, 0.8505, 0.8179], ["O", 0.2578, 0.2411, 0.7478], ["O", 0.2217, 0.9495, 0.8552], ["N", 0.6653, 0.3208, 0.6372], ["Hf", 0.5213, 0.1645, 0.9413], ["N", 0.6787, 0.8192, 0.9604], ["Ge", 0.3161, 0.8478, 0.8397], ["Hf", 0.4053, 0.4182, 0.8427], ["O", 0.9961, 0.9818, 0.9643], ["O", 0.3988, 0.0186, 0.9061], ["O", 0.8322, 0.1788, 0.9633], ["O", 0.8687, 0.9739, 0.743], ["O", 0.5207, 0.514, 0.6372], ["Ge", 0.8535, 0.6363, 0.7115], ["N", 0.3289, 0.6907, 0.6389], ["O", 0.7845, 0.3747, 0.784], ["O", 0.7127, 0.6858, 0.7103], ["O", 0.1269, 0.9489, 0.7433], ["N", 0.9937, 0.249, 0.8945], ["Ge", 0.1081, 0.421, 0.8764], ["N", 0.4593, 0.0796, 0.7406], ["O", 0.6832, 0.1623, 0.911], ["N", 0.3037, 0.804, 0.6867], ["O", 0.5032, 0.2904, 0.9106], ["N", 0.5473, 0.1324, 0.7933], ["N", 0.465, 0.1425, 0.6891], ["Ge", 0.016, 0.0925, 0.8951], ["Hf", 0.689, 0.8546, 0.7242], ["Ge", 0.4474, 0.9623, 0.7715], ["O", 0.4271, 0.7137, 0.8094], ["Ge", 0.7521, 0.7163, 0.8339], ["O", 0.8355, 0.4622, 0.9151], ["Hf", 0.332, 0.1457, 0.8833], ["Ge", 0.9186, 0.5986, 0.9408], ["O", 0.6816, 0.6461, 0.913], ["Ge", 0.6092, 0.1401, 0.7091], ["Ge", 0.2473, 0.2267, 0.6625]]}, "definitions": "The barrier for holes is the channel's valence edge less the insulator's, and that for electrons is the insulator's conduction edge less the channel's. By our own rule, the glass's valence edge passes over one filled level for every 20 anions, which in oxides usually puts it 0.2 to 0.7 eV under the highest, and with nitrogen can put it further. Its conduction edge passes over up to as many empty levels that are spread over fewer than ten atoms.", "run_times": ["r²SCAN and HSE06 on the channel's crystal (8 atoms): 8 s on 16 vCPUs (Intel Xeon).", "melt, quench and vibrations of the glass with PET-MAD, 6 runs (110 atoms): 1,644 to 1,852 s each on 4 vCPUs (AMD EPYC, Intel Xeon).", "r²SCAN relaxation of the glass in the DFT code, with no result: 1,956 s on 16 vCPUs (Intel Xeon).", "r²SCAN relaxation of the glass in the DFT code, 5 runs (110 atoms): 235 to 1,003 s each on 16 vCPUs (AMD EPYC, Intel Xeon).", "levels of the glass in the DFT code, once with HSE06 and twice with dielectric-dependent PBE0, 5 runs (110 atoms): 436 to 1,195 s each on 16 vCPUs (AMD EPYC, Intel Xeon).", "melt and quench of the insulator on the channel with PET-MAD, 10 runs (288 atoms): 1,057 to 2,010 s each on 16 vCPUs (AMD EPYC, Intel Xeon).", "r²SCAN relaxation of the stack in the DFT code, 10 runs (384 atoms): 260 to 846 s each on 16 vCPUs (AMD EPYC, Intel Xeon)."]}